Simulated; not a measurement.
{"material": "LaZn", "space_group": "Pm-3m (221)", "method": "Plane-wave PAW DFT in our DFT code, on a perfect, fully ordered crystal, which may really be disordered, or stable only at another pressure or temperature. The main method, r²SCAN, relaxed it at 0 K within its space group, and searched its primitive cell for a lower electronic or magnetic state. Its Fermi surface is in r²SCAN, PBEsol, LAK (the meta-GGA of Lebeda, Aschebrock and Kümmel), HSE06 and r²SCAN with spin–orbit coupling, all from that structure and any moments, with no further search. Spin–orbit coupling is left out unless it's named. The interpolated bands were cut into sheets at a row of energies, for a thermal mean at 295 K, and Chambers's formula was summed over the electrons' semiclassical orbits on them, without magnetic breakdown. Except in any section on phonons, the scattering isn't calculated. Every state is assumed to have either the same mean free path λ or the same relaxation time, whose size then cancels from the weak-field Hall coefficient.", "definitions": "The Hall tensor R is that of E = (R B) × J, and is negative for electrons. Its mean is a third of its trace. The Hall density is 1/|eR|, from that mean, and counts the carriers only for a single round pocket. ρλ is the resistivity times an equal path, and its mean is that of the mean conductivity. The Hall mobility is the size of the mean R over the mean resistivity, so in an anisotropic metal it mixes directions. It's left out where the anisotropy is extreme, or puts it above the mobility for every choice of axes. The ballistic conductance is per area of the named plane. x lies along a, y in the plane of a and b, and z at right angles to both.", "tests": "Our tests, as shares of a Hall tensor's largest component (or of 0.5e-10 m³/C, if that is more), for assumed scattering: in the main method, finer meshes and sheets moved about 4,000 metals' tensors at 0 K by a median 0.3%, about one in 100 by over 10%, and the worst by 56%. Our own sum over the triangles stands in for the orbits where the usual sheets failed, where ρλ differs over tenfold between directions, or where the tensors at 0 and 295 K lie very far apart. In PBEsol, VASP with BoltzTraP2 repeated 131 cells of up to 8 atoms within a median 2.5% for equal paths and 5% for equal times, though a tenth were over about 20% off, and the worst 73%. The finer settings moved the mean transverse magnetoresistance at 100 T nm by a median 0.3% of itself and up to 20%, where it's over 0.001%. HSE06's k-mesh is twice as coarse as the others', and neither it nor the phonons' meshes were tested.", "lab_check": "Our Hall coefficients missed their lab check, which was fixed beforehand for equal paths. In 15 nonmagnetic compounds at room temperature, two of them silicides and none an aluminide, the main method's differed from the measured ones by a median 59%, with one sign wrong, and 5 of 14 elements' signs were wrong too. For equal times the compounds' differed by 57%, with no sign wrong. With the phonons' own scattering they differed by 39%, with no sign wrong, in the 14 that gave a value. Most of the measurements are of films or were read off figures, and three doubtful ones were left out. Other studies of three of our worst misses, which we looked for only afterwards, differ from those used by up to tenfold and lie nearer to ours, so these figures may overstate our errors up to twofold.", "series": ["The La–Zn system: Hall coefficients", "Crystals in Pm-3m with 1 Zn and 1 X in the primitive cell: Hall coefficients", "Crystals in Pm-3m with 1 La and 1 X in the primitive cell: Hall coefficients"], "doubts": ["Some of these results are doubtful; see the notes after them."], "with_the_phonons'_scattering": {"method": "The linearised Boltzmann equation was solved at 295 K, at each functional's own 0 K lattice and without spin–orbit coupling, with harmonic phonons and their couplings from density-functional perturbation theory. It leaves out thermal expansion, anharmonicity, defects and all other scattering. The mean free path is ρλ over the resistivity, averaged over three axes.", "by_method": {"RPBE": {"Hall_coefficient_1e-10_m3_C": -3.32, "resistivity_uohm_cm": 41.2, "mean_free_path_nm": 2.99, "Hall_mobility_cm2_V_s": 8.1, "cell_lengths_A": [3.814, 3.814, 3.814]}}, "no_result": {"r²SCAN": "Its harmonic phonons have imaginary modes, of up to 0.92i meV, beside which the scattering has no converged value.", "PBEsol": "Its harmonic phonons have imaginary modes, of up to 1.6i meV, beside which the scattering has no converged value."}, "the_resistivity's_lab_check": "This method missed its lab check. At room temperature the main method differed from the measured phonon-limited resistivities of 10 compounds by a factor of 1.6 on average (7 too low). Studies of one compound can differ by 70%. It differed from 16 less certain values, most of which include defects' resistance, by a factor of 1.9 on average (15 too low)."}, "Hall_coefficient_at_295_K_for_assumed_scattering_1e-10_m3_C": {"r²SCAN": {"equal_mean_free_paths": -1.01, "equal_relaxation_times": -2.31}, "PBEsol": {"equal_mean_free_paths": -0.991, "equal_relaxation_times": -1.8}, "LAK": {"equal_mean_free_paths": -1.03, "equal_relaxation_times": -2.63}, "HSE06": {"equal_mean_free_paths": -1.33, "equal_relaxation_times": -2.52}, "r²SCAN with spin–orbit coupling": {"equal_mean_free_paths": -1.38, "equal_relaxation_times": -2.82}}, "its_mean_for_equal_paths": {"sign": "All 5 methods with a value have it negative, though they share that assumption.", "range_across_methods_1e-10_m3_C": 0.389, "as_percent_of_their_mean_size": 34.0}, "from_that_mean": {"r²SCAN": {"sign": "as of electrons", "Hall_density_1e22_per_cm3": 6.16, "Hall_density_per_atom": 1.63, "Hall_mobility_for_each_nm_of_path_cm2_V_s": 0.84}, "PBEsol": {"sign": "as of electrons", "Hall_density_1e22_per_cm3": 6.3, "Hall_density_per_atom": 1.67, "Hall_mobility_for_each_nm_of_path_cm2_V_s": 0.866}, "LAK": {"sign": "as of electrons", "Hall_density_1e22_per_cm3": 6.04, "Hall_density_per_atom": 1.6, "Hall_mobility_for_each_nm_of_path_cm2_V_s": 0.83}, "HSE06": {"sign": "as of electrons", "Hall_density_1e22_per_cm3": 4.68, "Hall_density_per_atom": 1.24, "Hall_mobility_for_each_nm_of_path_cm2_V_s": 1.06}, "r²SCAN with spin–orbit coupling": {"sign": "as of electrons", "Hall_density_1e22_per_cm3": 4.53, "Hall_density_per_atom": 1.2, "Hall_mobility_for_each_nm_of_path_cm2_V_s": 1.12}}, "by_band_in_r²SCAN_for_equal_paths": {"about": "The bands near the Fermi level, upwards in energy, but for those with next to no part. Two that a screw axis sticks together on a face of the zone count as one.", "bands": [{"percent_of_the_conductivity": 9.0, "part_of_the_mean_Hall_coefficient_1e-10_m3_C": 1.75}, {"percent_of_the_conductivity": 83.3, "part_of_the_mean_Hall_coefficient_1e-10_m3_C": -2.26}, {"percent_of_the_conductivity": 7.7, "part_of_the_mean_Hall_coefficient_1e-10_m3_C": -0.505}]}, "magnetoresistance": {"about": "The rise of the resistivity in a field, in % and to no finer than 0.001, for equal paths. It depends only on the field times the path. A mean is over fields and currents along x, y and z. These values have no lab check.", "transverse_mean": {"r²SCAN": {"100 T nm": 0.65, "1000 T nm": 16.0}, "PBEsol": {"100 T nm": 0.78, "1000 T nm": 18.0}, "LAK": {"100 T nm": 0.54, "1000 T nm": 14.0}, "HSE06": {"100 T nm": 0.5, "1000 T nm": 12.0}, "r²SCAN with spin–orbit coupling": {"100 T nm": 0.5, "1000 T nm": 14.0}}, "longitudinal_mean": {"r²SCAN": {"100 T nm": 0.24, "1000 T nm": 3.3}, "PBEsol": {"100 T nm": 0.33, "1000 T nm": 4.9}, "LAK": {"100 T nm": 0.17, "1000 T nm": 2.5}, "HSE06": {"100 T nm": 0.18, "1000 T nm": 3.1}, "r²SCAN with spin–orbit coupling": {"100 T nm": 0.14, "1000 T nm": 2.7}}}, "Fermi_surface": {"r²SCAN": {"rho_lambda_1e-16_ohm_m2": 12.1, "mean_speed_1e5_m_s": 5.57, "ballistic_conductance_1e15_S_m2": {"(001)": 0.575, "(110)": 0.632, "(111)": 0.648}}, "PBEsol": {"rho_lambda_1e-16_ohm_m2": 11.4, "mean_speed_1e5_m_s": 5.26, "ballistic_conductance_1e15_S_m2": {"(001)": 0.604, "(110)": 0.666, "(111)": 0.684}}, "LAK": {"rho_lambda_1e-16_ohm_m2": 12.5, "mean_speed_1e5_m_s": 5.52, "ballistic_conductance_1e15_S_m2": {"(001)": 0.56, "(110)": 0.61, "(111)": 0.626}}, "HSE06": {"rho_lambda_1e-16_ohm_m2": 12.6, "mean_speed_1e5_m_s": 6.06, "ballistic_conductance_1e15_S_m2": {"(001)": 0.545, "(110)": 0.602, "(111)": 0.615}}, "r²SCAN with spin–orbit coupling": {"rho_lambda_1e-16_ohm_m2": 12.3, "mean_speed_1e5_m_s": 5.54, "ballistic_conductance_1e15_S_m2": {"(001)": 0.565, "(110)": 0.619, "(111)": 0.635}}}, "at_0_K": {"Hall_coefficient_1e-10_m3_C": {"r²SCAN": {"equal_mean_free_paths": -1.09, "equal_relaxation_times": -2.37}}, "largest_change_of_a_component_with_finer_meshes_and_sheets_in_r²SCAN": {"equal_mean_free_paths": {"1e-10_m3_C": 0.0, "percent_of_the_largest_component": 0.0}, "equal_relaxation_times": {"1e-10_m3_C": 0.002, "percent_of_the_largest_component": 0.1}}}, "copper_calculated_likewise": {"Hall_coefficient_at_295_K_1e-10_m3_C": {"with_the_phonons'_scattering": {"r²SCAN": -0.399, "PBEsol": -0.389, "RPBE": -0.477}, "equal_mean_free_paths": {"r²SCAN": -0.357, "PBEsol": -0.358, "LAK": -0.35, "HSE06": -0.375}, "equal_relaxation_times": {"r²SCAN": -0.452, "PBEsol": -0.453, "LAK": -0.444, "HSE06": -0.472}}, "transverse_magnetoresistance_at_100_T_nm_percent": {"r²SCAN": 0.027, "PBEsol": 0.027, "LAK": 0.027, "HSE06": 0.028}}, "structure_in_r²SCAN": {"conventional_cell": {"lengths_A": [3.7544, 3.7544, 3.7544], "angles_deg": [90.0, 90.0, 90.0]}, "primitive_vectors_A": [[3.7544, 0.0, 0.0], [0.0, 3.7544, 0.0], [0.0, 0.0, 3.7544]], "fractional_sites": [["La", 0.0, 0.0, 0.0], ["Zn", 0.5, 0.5, 0.5]]}, "notes_on_the_results": {"doubts": ["Its lattice has imaginary harmonic phonons at 295 K in r²SCAN and PBEsol, of up to 1.6i meV. Whether the real crystal keeps this structure wasn't calculated. In r²SCAN and PBEsol the program warned that its phonons hadn't converged with their meshes.", "In r²SCAN its bands' parts of the mean Hall coefficient for equal paths nearly cancel, so unequal scattering could change even its sign."]}, "run_times": ["r²SCAN relaxation of the crystal, with a search for lower electronic states, in our DFT code (2 atoms): 19 s on 32 vCPUs (Intel Xeon).", "r²SCAN Fermi sheets at 295 K, with their orbits in a magnetic field, in our DFT code (2 atoms): 43 s on 16 vCPUs (Intel Xeon).", "r²SCAN Fermi sheets at 0 K, with their orbits in a magnetic field, in our DFT code, 2 runs (2 atoms): 6 to 11 s each on 16 vCPUs (AMD EPYC, Intel Xeon).", "PBEsol Fermi sheets at 295 K, with their orbits in a magnetic field, in our DFT code (2 atoms): 56 s on 16 vCPUs (AMD EPYC 9755).", "LAK Fermi sheets at 295 K, with their orbits in a magnetic field, in our DFT code (2 atoms): 52 s on 16 vCPUs (Intel Xeon).", "HSE06 Fermi sheets at 295 K, with their orbits in a magnetic field, in our DFT code (2 atoms): 18 s on 16 vCPUs (AMD EPYC).", "r²SCAN with spin–orbit coupling Fermi sheets at 295 K, with their orbits in a magnetic field, in our DFT code (2 atoms): 79 s on 16 vCPUs (Intel Xeon).", "r²SCAN phonons and their Hall coefficient, in our DFT code (2 atoms): 95 s on 32 vCPUs (AMD EPYC).", "PBEsol relaxation of the crystal, with a search for lower electronic states, in our DFT code (2 atoms): 16 s on 32 vCPUs (AMD EPYC).", "PBEsol phonons and their Hall coefficient, in our DFT code (2 atoms): 124 s on 32 vCPUs (AMD EPYC).", "RPBE relaxation of the crystal, with a search for lower electronic states, in our DFT code (2 atoms): 22 s on 32 vCPUs (Intel Xeon).", "RPBE phonons and their Hall coefficient, in our DFT code (2 atoms): 97 s on 32 vCPUs (AMD EPYC)."]}